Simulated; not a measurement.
{"material": "amorphous Si₇₆La₂₄ oxynitride with 48% N", "family": "silicate glasses and oxynitrides", "design": {"base": "Si", "second": "La", "second_percent": 24, "third": null, "third_percent": 0, "fourth": null, "fourth_percent": 0, "nitrogen": 48}, "nominal_atomic_percent": {"La": 9.54, "N": 28.92, "O": 31.33, "Si": 30.21}, "method": "One cell of this glass, which learned potentials quenched from the melt and DFT then relaxed. One cell's values scatter about the glass's. Springs kept the hot anions from pairing. So fast a quench leaves more disorder than a real glass has, and the composition may really crystallise or unmix. VASP then calculated the cells in r²SCAN+rVV10 at one k-point, without spin. A cell counts as relaxed if no force is over 0.15 eV/Å. A learned potential proposes how the ions follow a strain or a field, and directions in which it slides are pinned. That can leave one cell's modulus a fifth too high. The moduli are Voigt's averages, an upper bound. Neighbours are counted within 1.32 times the cation's usual distance to its three nearest anions, and their means are over the cations. The mean bond length averages each kind of bond's median. The formation energy is from the elements' crystals and molecules, whose runs had their own cutoff and k-meshes, with no correction. The electrons' responses are plain r²SCAN's. The spectrum is of independent electrons on a finer mesh, with the empty bands raised by HSE06's shift. Tauc's line is fitted where α is 30,000 to 200,000 per cm, and no gap is given where it ends well below the cells' lowest transitions. The index is at 633 nm, from ε∞ in a finite field, with that spectrum's dispersion.", "check_against_measurements": {"summary": "Against measurements on dense films and bulk glasses of oxides and oxynitrides, this method's mean error, and its root-mean-square error in a change, were: density 1% low and 5% (45 cases); Young's modulus 18% low and 21% (29 cases); index 1% high and 3% (34 cases); dielectric constant κ 3% low and 37% (76 cases); Tauc gap 13% low and 23% (31 cases, and 1 with no value). Over amorphous materials of all sorts, they were 1% high and 2% for 50 bond lengths, and 1% high and 13% for 53 coordination numbers. No formation energy or thermal conductivity was compared.", "properties": {"density": {"bar": "met", "least_change_taken_as_resolved": "12%"}, "Young's modulus": {"bar": "missed, with an error in a change of 21% (23% among films), against a bar of 11% and 64% for predicting no change", "least_change_taken_as_resolved": "26%"}, "refractive index": {"bar": "missed, with an error in a change of 4.1% among films, against a bar of 3.5% and 19% for predicting no change", "least_change_taken_as_resolved": "7%"}, "dielectric constant κ": {"bar": "missed, with an error in a change of 37% (45% among films), against a bar of 15% and 90% for predicting no change", "least_change_taken_as_resolved": "57%"}, "Tauc gap": {"bar": "missed, with an error in a change of 23%, against a bar of 9% and 39% for predicting no change", "least_change_taken_as_resolved": "26%"}, "mean bond length": {"bar": "missed, with an error in a change of 2.7% among films, against a bar of 2% and 22% for predicting no change", "least_change_taken_as_resolved": "4%"}, "mean coordination number": {"bar": "missed, with an error in a change of 13% (15% among films), against a bar of 10% and 69% for predicting no change", "least_change_taken_as_resolved": "17%"}}}, "atoms_in_the_cell": {"La": 10, "N": 30, "O": 32, "Si": 31}, "density_g_per_cm3": 3.907, "youngs_modulus_gpa": 129.9, "mean_coordination": 4.78, "mean_bond_length_angstrom": 2.018, "formation_energy_ev_per_atom": -2.179, "static_dielectric_constant": 11.066, "refractive_index": 1.933, "tauc_gap_ev": 4.591, "bulk_modulus_gpa": 99.814, "shear_modulus_gpa": 50.62, "electronic_dielectric_constant": 3.633, "hse06_gap_between_levels_at_gamma_ev": 4.132, "failures": [], "structure_from_the_learned_potential": {"cubic_cell_side_angstrom": 11.087, "positions_angstrom": {"La": [[9.465, 4.485, 1.956], [6.879, 5.282, 7.402], [10.49, 7.496, 11.058], [3.833, 3.543, 8.715], [5.392, 9.37, 2.368], [1.107, 4.18, 4.756], [2.788, 5.573, 0.546], [0.401, 0.908, 10.05], [4.781, 10.534, 8.754], [2.362, 6.469, 7.637]], "N": [[2.662, 1.628, 2.75], [4.337, 8.482, 4.361], [1.69, 10.129, 9.093], [5.101, 1.816, 7.05], [3.864, 9.022, 10.462], [2.712, 5.992, 5.076], [0.34, 10.205, 6.556], [4.638, 5.028, 6.952], [7.582, 6.217, 5.164], [8.502, 3.378, 10.422], [7.078, 0.133, 7.979], [3.528, 3.165, 0.595], [7.343, 0.847, 5.535], [10.591, 3.399, 8.857], [4.974, 5.679, 4.107], [9.359, 1.001, 9.14], [7.293, 4.386, 3.129], [1.507, 4.344, 6.996], [8.308, 6.858, 8.818], [0.225, 0.655, 1.559], [0.916, 0.454, 4.27], [7.136, 1.612, 2.564], [10.038, 7.841, 4.985], [7.143, 0.26, 10.831], [4.036, 0.157, 4.841], [10.962, 5.232, 0.329], [3.284, 9.249, 6.945], [2.338, 0.755, 6.661], [5.22, 6.989, 0.589], [2.633, 10.235, 2.541]], "O": [[6.012, 4.374, 9.563], [6.05, 8.253, 9.29], [2.587, 0.632, 0.201], [8.498, 9.487, 9.46], [9.579, 5.722, 6.699], [10.075, 5.197, 4.173], [3.156, 7.393, 2.425], [0.054, 2.085, 6.461], [4.003, 6.416, 9.405], [10.179, 9.723, 2.959], [1.754, 2.187, 8.71], [7.79, 2.808, 7.701], [1.818, 4.695, 9.705], [5.863, 9.661, 6.289], [6.863, 7.031, 2.627], [7.185, 10.226, 3.454], [7.77, 7.851, 0.216], [1.455, 8.841, 0.74], [3.486, 3.089, 5.282], [10.478, 8.058, 7.589], [10.866, 6.043, 8.932], [9.855, 7.166, 2.22], [8.674, 9.615, 6.363], [2.431, 4.378, 2.664], [6.33, 2.982, 0.796], [1.581, 7.499, 9.855], [9.382, 0.916, 3.716], [5.005, 0.779, 1.159], [4.837, 3.135, 2.993], [0.971, 8.074, 3.279], [4.498, 1.5, 9.761], [7.465, 5.337, 0.603]], "Si": [[9.018, 2.651, 9.026], [6.671, 5.815, 3.817], [10.43, 8.172, 3.357], [3.358, 3.1, 2.298], [4.321, 9.582, 5.613], [3.745, 6.929, 4.044], [7.048, 4.036, 10.72], [6.61, 1.216, 0.94], [4.754, 7.609, 10.196], [4.059, 4.844, 5.404], [7.303, 10.443, 6.431], [8.051, 0.014, 9.445], [1.889, 0.536, 1.666], [10.698, 0.187, 3.082], [3.824, 1.546, 5.982], [0.772, 3.035, 7.706], [2.215, 8.944, 10.209], [7.64, 8.122, 9.658], [2.654, 0.3, 3.845], [6.791, 1.619, 7.033], [7.746, 0.608, 3.841], [9.731, 6.675, 7.995], [10.191, 9.012, 6.297], [2.069, 8.657, 2.277], [1.95, 10.21, 7.396], [6.382, 3.151, 2.581], [3.941, 1.596, 0.164], [9.256, 6.249, 5.146], [6.779, 6.76, 1.014], [0.182, 4.709, 9.831], [0.765, 0.685, 5.944]]}}, "structure_relaxed_by_dft": {"cubic_cell_side_angstrom": 11.07, "positions_angstrom": {"La": [[9.455, 4.51, 1.952], [6.831, 5.344, 7.411], [10.47, 7.482, 11.024], [3.836, 3.541, 8.698], [5.388, 9.358, 2.337], [1.084, 4.164, 4.722], [2.779, 5.573, 0.525], [0.393, 0.927, 10.013], [4.766, 10.521, 8.711], [2.339, 6.49, 7.608]], "N": [[2.668, 1.616, 2.718], [4.312, 8.472, 4.326], [1.675, 10.098, 9.078], [5.095, 1.797, 7.037], [3.869, 9.023, 10.44], [2.693, 5.978, 5.065], [0.31, 10.194, 6.544], [4.631, 5.01, 6.93], [7.539, 6.224, 5.181], [8.509, 3.386, 10.41], [7.072, 0.125, 7.975], [3.529, 3.165, 0.576], [7.341, 0.834, 5.536], [10.592, 3.393, 8.838], [4.947, 5.667, 4.096], [9.348, 1.012, 9.107], [7.279, 4.382, 3.143], [1.491, 4.345, 6.941], [8.345, 6.841, 8.897], [0.221, 0.63, 1.535], [0.914, 0.478, 4.25], [7.11, 1.601, 2.577], [10.026, 7.802, 4.989], [7.18, 0.248, 10.845], [4.024, 0.146, 4.84], [11.005, 5.215, 0.33], [3.255, 9.207, 6.924], [2.323, 0.729, 6.646], [5.203, 6.985, 0.584], [2.635, 10.215, 2.528]], "O": [[5.999, 4.368, 9.564], [6.069, 8.263, 9.273], [2.587, 0.629, 0.178], [8.535, 9.478, 9.464], [9.521, 5.704, 6.723], [10.023, 5.174, 4.197], [3.138, 7.37, 2.403], [0.049, 2.089, 6.434], [4.022, 6.43, 9.344], [10.143, 9.713, 2.997], [1.768, 2.186, 8.663], [7.775, 2.821, 7.696], [1.851, 4.686, 9.651], [5.828, 9.637, 6.294], [6.844, 7.019, 2.639], [7.166, 10.201, 3.453], [7.739, 7.881, 0.259], [1.442, 8.847, 0.736], [3.467, 3.072, 5.28], [10.482, 8.032, 7.582], [10.89, 6.023, 8.912], [9.848, 7.155, 2.212], [8.625, 9.544, 6.371], [2.42, 4.375, 2.657], [6.347, 2.979, 0.803], [1.602, 7.469, 9.86], [9.365, 0.93, 3.705], [5.005, 0.766, 1.145], [4.825, 3.129, 2.984], [0.973, 8.08, 3.291], [4.522, 1.494, 9.74], [7.451, 5.344, 0.605]], "Si": [[9.009, 2.661, 9.005], [6.644, 5.806, 3.829], [10.411, 8.156, 3.364], [3.349, 3.097, 2.278], [4.292, 9.553, 5.593], [3.722, 6.911, 4.028], [7.051, 4.034, 10.71], [6.616, 1.214, 0.946], [4.759, 7.611, 10.168], [4.037, 4.828, 5.386], [7.277, 10.41, 6.427], [8.056, 0.015, 9.439], [1.887, 0.519, 1.641], [10.679, 0.191, 3.07], [3.813, 1.532, 5.981], [0.771, 3.039, 7.67], [2.215, 8.931, 10.201], [7.653, 8.129, 9.677], [2.655, 0.301, 3.829], [6.786, 1.617, 7.031], [7.729, 0.603, 3.842], [9.729, 6.658, 8.01], [10.162, 8.988, 6.294], [2.066, 8.644, 2.272], [1.927, 10.18, 7.383], [6.375, 3.144, 2.592], [3.946, 1.593, 0.155], [9.213, 6.234, 5.166], [6.759, 6.761, 1.026], [0.215, 4.689, 9.812], [0.752, 0.682, 5.925]]}}, "run_times": ["melt and quench on the learned potential PET-MAD-S 1.6 (with VASP's single points, to correct its pressure), 6 runs (98 to 103 atoms): 7,212 to 9,816 s each on 4 vCPUs (AMD EPYC).", "r²SCAN+rVV10 relaxation in VASP, 6 runs (98 to 103 atoms): 271 to 1,321 s each on 16 vCPUs (AMD EPYC, Intel Xeon).", "r²SCAN response to a field in VASP, 4 runs (98 to 103 atoms): 1,676 to 3,216 s each on 16 vCPUs (AMD EPYC, Intel Xeon).", "r²SCAN+rVV10 force constants in VASP, 4 runs (98 to 103 atoms): 566 to 1,029 s each on 16 vCPUs (AMD EPYC).", "r²SCAN+rVV10 elastic constants in VASP, 6 runs (98 to 103 atoms): 968 to 1,828 s each on 16 vCPUs (AMD EPYC, Intel Xeon).", "HSE06 levels in VASP, 4 runs (98 to 103 atoms): 188 to 272 s each on 16 vCPUs (AMD EPYC, Intel Xeon).", "r²SCAN optical spectrum in VASP, 4 runs (98 to 103 atoms): 572 to 722 s each on 16 vCPUs (AMD EPYC, Intel Xeon)."]}